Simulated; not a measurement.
{"formula": "Ag2Mg2SeO6", "space_group": "C2/m", "property": "band gap", "method": {"name": "HSE06, without phonons or spin–orbit coupling, but for the values that name the coupling", "program": "dft", "known_error": "In our tests on 80 compounds of Cu or Ag, HSE06 missed the measured gap by 0.35 eV on average, and was usually too narrow."}, "notes": ["Coordinates of k are in the reciprocal axes of the conventional cell."], "structure": {"cell": {"a": 5.136, "b": 8.961, "c": 6.12, "beta": 93.85}, "sites": [["Ag", "4g", 0, 0.1594, 0], ["Mg", "4h", 0, 0.3359, 0.5], ["Se", "2c", 0, 0, 0.5], ["O", "4i", 0.3008, 0, 0.6583], ["O", "8j", 0.1342, 0.1503, 0.3348]], "relaxed_in": "r²SCAN", "starting_structure": "a calculated one from the Alexandria database"}, "values": {"band_gap_eV": 2.35, "gap_type": "indirect", "valence_top_at": "zone-boundary point k = (0, 0, 0.5)", "conduction_bottom_at": "Γ", "least_direct_gap_eV": 2.58, "least_direct_gap_at": "Γ", "band_gap_with_spin_orbit_eV": 2.34}, "ground_state": {"method": "r²SCAN", "program": "dft", "energy_above_hull_meV_per_atom": 37, "band_gap_eV": 1.31, "magnetic_order": "none"}, "notes_on_the_results": {"notes": ["The gap with spin–orbit coupling is HSE06's, less the 0.01 eV that the coupling takes from the gap in r²SCAN on this structure."]}, "run_times": {"this_property": ["HSE06 single point with band energies (11 atoms, 108 k-points, bands at 1 k-point): 26 s on 16 vCPUs (AMD EPYC).", "r²SCAN+SOC single point with band energies (11 atoms, 72 k-points, with a search for the band edges over many further k-points): 14 s on 16 vCPUs (AMD EPYC).", "Together these used 11 vCPU-minutes.", "Of these, the runs added for a study of the band edges with spin–orbit coupling (methods run: r²SCAN+SOC) used 3.7 vCPU-minutes.", "A calculation may also rest on runs that weren't added for it."]}}